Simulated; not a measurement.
{"formula": "Zn2NBr", "space_group": "Pna2_1", "property": "lattice thermal conductivity", "of": {"temperature_K": 300}, "method": {"name": "the phonons' Boltzmann equation with three-phonon, four-phonon and isotope scattering, and wave-like tunnelling between branches, on forces from r²SCAN", "program": "The DFT code, phono3py 4.13 and FourPhonon 1.3, with our own scripts for the force constants", "known_error": "In our tests near 300 K, some in PBEsol, crystals that were too anharmonic for this method or had imaginary modes came out at 0.3 to 4 times the measured value."}, "notes": ["The crystal is taken as perfectly ordered, and any mixing of its elements on one kind of site, as in a solid solution, would usually lower the conductivity, and greatly if their masses differ widely.", "An element's sites are numbered in the order in which the structure lists them.", "Wavevectors q are in the reciprocal axes of the conventional cell.", "The remaining notes are on the crystal's structure and ground state.", "The gap in r²SCAN is typically 20 to 30% too narrow, by our tests."], "caution": "Some of these results are doubtful; see the notes after them.", "values": {"conductivity_W_per_m_K": null}, "structure": {"cell": {"a": 6.207, "b": 7.639, "c": 6.087}, "sites": [["Zn", "4a", 0.0076, 0.0118, 0], ["Zn", "4a", 0.1252, 0.6789, 0.2236], ["N", "4a", 0.0726, 0.1275, 0.7384], ["Br", "4a", 0.0845, 0.6156, 0.7423]], "relaxed_in": "r²SCAN", "starting_structure": "a calculated one from the Materials Project"}, "ground_state": {"method": "r²SCAN", "program": "dft", "energy_above_hull_meV_per_atom": 0, "magnetic_order": "none"}, "notes_on_the_results": {"notes": ["The conductivity isn't settled, since at 300 K the calculated widths of its phonons are on average 10.7% of their frequencies, and we trust this perturbation theory only up to 8%. Without four-phonon scattering, whose calculated rates are unsure once they are so high, the mean width would be 4.1%. The fitted force constants give no imaginary phonon.", "The solution itself came to 1.22 W/(m K), as a mean over directions. That and the figures below may be far off, and count as no values. In our tests, crystals that were too anharmonic mostly came out at 0.4 to 0.9 times their measured conductivities, but CuI at 4 times. The force constants were fitted to the forces in 86 randomly displaced supercells, with Born charges found by perturbation theory with r²SCAN.", "By direction, the solution came to 1.08 W/(m K) along a, 1.06 along b and 1.53 along c.", "The heat capacity is 1.94 MJ/(m³ K). In displacements as large as classical thermal motion's, the cubic forces are 17% of the harmonic ones. The strongest bonds set that figure, which says little of a loosely held atom. Over all the modes, most of which carry little heat, the phonons' widths are on average 10.7% of their frequencies, and would be 4.1% without four-phonon scattering. Four-phonon collisions make 33% of the scattering of those that carry the heat.", "Half of the heat is carried by phonons below 225 cm⁻¹, and nine tenths below 316, in a spectrum that reaches 754 and whose widest gap runs from 352 to 573. Half is carried by free paths of over 3.4 nm, in modes that hold 5.6% of the heat capacity. Half is carried by phonons that are faster than 2.1 km/s, and half by those that live longer than 1.6 ps. These medians follow whichever modes still carry the heat, so more scattering can raise them.", "By frequency, in steps of 50 cm⁻¹ from zero, the shares of the heat are 13, 13, 9, 7, 21, 18 and 17%, with 2% above 350. By branch, counted from the lowest at each wavevector, the first 6 carry 2, 4, 3, 2, 2 and 2%, and the other 42 together 85%.", "These are the 8 modes with the largest shares of the heat on this mesh of 441 wavevectors, each with its number of equivalent wavevectors, its frequency, speed and lifetime, and their joint share: branch 3 at q = (1/7, 0, 0), ×2, 20 cm⁻¹, 2.5 km/s, 9.3 ps, 1.0%; branch 36 at q = (3/7, 1/7, 4/9), ×8, 282 cm⁻¹, 3.1 km/s, 2.2 ps, 0.6%; branch 1 at q = (0, 0, 1/9), ×2, 10 cm⁻¹, 1.6 km/s, 19 ps, 0.6%; branch 4 at q = (1/7, 1/7, 1/9), ×8, 32 cm⁻¹, 3.0 km/s, 1.4 ps, 0.6%; branch 36 at q = (3/7, 1/7, 1/3), ×8, 296 cm⁻¹, 3.0 km/s, 2.2 ps, 0.6%; branch 36 at q = (2/7, 1/7, 4/9), ×8, 297 cm⁻¹, 2.9 km/s, 2.4 ps, 0.6%; branch 36 at q = (3/7, 1/7, 2/9), ×8, 308 cm⁻¹, 2.7 km/s, 2.5 ps, 0.5%; branch 36 at q = (2/7, 1/7, 1/3), ×8, 311 cm⁻¹, 2.8 km/s, 2.0 ps, 0.5%. The modes nearest Γ also stand for the longer waves that the mesh misses, so their shares, and those of the lowest frequencies, depend on the mesh. The four-phonon rates are sampled at random, so the lifetime and share of a mode that is scattered mostly that way can be far off.", "It would be 57% higher without four-phonon scattering, 4% higher with one isotope of each element, and 1% lower by relaxation times, which treat every collision as resisting the flow. Tunnelling between modes gives 30% of it, or 0.37 W/(m K), which is left out of the shares of the heat above. In grains of 100 nm, whose walls scatter every phonon, it is 1.19 W/(m K), or 98% as much. That includes 0.37 W/(m K) of tunnelling, which was calculated again with the walls' scattering added to the modes' widths. Of the heat in those grains, tunnelling aside, half is carried below 225 cm⁻¹ and nine tenths below 316, and the lowest three branches carry 9%. With tunnelling, the conductivity within such a grain is 1.05 W/(m K) along a, 1.04 along b and 1.49 along c. Tunnelling isn't calculated again for the mean values without four-phonon scattering and with one isotope of each element, but is held at 0.37 W/(m K).", "By the fitted force constants, the lowest optical mode at Γ is 14 cm⁻¹, with 96% of its kinetic energy on Zn (94% on Zn1); and the lowest mode of the waves that double the cell, at q = (1/2, 0, 0), is 16 cm⁻¹, with 88% of its kinetic energy on Zn (87% on Zn1). Under 40 cm⁻¹ the fit can be off by tens of cm⁻¹, and can hide a weak instability. A mode can be low because its atoms are heavy, so these shares needn't show which atom is held most loosely.", "At 300 K its phonons are strongly damped. Heat then also shifts their frequencies, which is left out, and can change the value by a third or more.", "In its harmonic spectrum, by frozen waves, a mode at Γ or on the zone's boundary is too soft, beside the calculation's noise, to be sure of its frequency or that it's real."]}, "run_times": {"this_property": ["Drawing of randomly displaced supercells: 3 s on 4 vCPUs (AMD EPYC).", "r²SCAN single point, 79 runs: from 10 s (48 atoms, 4 k-points) to 2.2 min (64 atoms, 4 k-points) on 4 vCPUs, summing to 42 min.", "r²SCAN single point, 11 runs: from 5 s (64 atoms, 4 k-points) to 29 s (80 atoms, 4 k-points) on 16 vCPUs, summing to 2.3 min.", "r²SCAN DFPT permittivity and Born charges with their ground state (16 atoms, 54 k-points, further k-points of its own for the field's response): 28 s on 16 vCPUs (AMD EPYC).", "phono3py and FourPhonon, phonon Boltzmann transport with three-phonon scattering and randomly sampled four-phonon processes, after a fit of force constants to given forces (16 atoms, 441 three-phonon q-points): 3.0 min on 16 vCPUs (AMD EPYC).", "Together these used 4.4 vCPU-hours."]}}